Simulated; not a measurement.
{"formula": "In2AlCrO6", "space_group": "R3", "property": "electronic permittivity and Born charges", "method": {"name": "HSE06 perturbation theory, with the ions held, on the structure from r²SCAN+U (U = 1 eV on Cr), in its magnetic order", "program": "dft", "known_error": "In our tests of HSE06 on 15 magnetic insulators, beside four in which it gave no value or didn't finish, the electronic permittivity was typically 6% from the measured one, and no crystal's mean error was much over 10%, except in two compounds of Eu, whose values were 20 and 51% too high."}, "notes": ["The indices and the reflectance, at normal incidence, hold well below the gap and above the vibrations, and the polarisability is by Clausius and Mossotti's relation. A single permittivity is a mean over directions, and the single index and the reflectance follow from the mean electronic permittivity. The principal indices are listed lowest first, and the birefringence is their spread.", "Tensors have x along a and y in the plane of a and b, and a Born tensor is that of the atom at its site's listed position, with a row for each direction of the field. An element's sites are numbered in the structure's order.", "The structure's stability wasn't tested in HSE06.", "The remaining notes are on the crystal's structure and ground state.", "In our tests on oxides, the gap in r²SCAN with a U missed measured ones by 0.5 eV on average, and was about as often too wide as too narrow.", "r²SCAN+U can choose the wrong magnetic order, or give one to a crystal that really has none."], "caution": "The crystal's structure or ground state is in some doubt; see the notes after the results.", "structure": {"cell": {"a": 5.201, "c": 13.564}, "sites": [["In", "3a", 0, 0, 0], ["In", "3a", 0, 0, 0.5], ["Al", "3a", 0, 0, 0.2175], ["Cr", "3a", 0, 0, 0.7161], ["O", "9b", 0.0572, 0.3388, 0.2875], ["O", "9b", 0.0652, 0.7106, 0.7908]], "relaxed_in": "r²SCAN+U (U = 1 eV on Cr)", "starting_structure": "a calculated one from the Alexandria database"}, "values": {"electronic_permittivity": 4.17, "refractive_index": 2.04, "principal_refractive_indices": [2.0, 2.062, 2.062], "birefringence": 0.062, "reflectance_below_the_gap": 0.117, "electronic_polarisability_Å3_per_formula_unit": 13.0, "electronic_permittivity_tensor": [[4.25, 0, 0], [0, 4.25, 0], [0, 0, 4.0]], "born_charges_e": [{"site": "In1", "mean": 3.38, "tensor": [[3.52, -0.21, 0], [0.21, 3.52, 0], [0, 0, 3.08]]}, {"site": "In2", "mean": 3.43, "tensor": [[3.38, 0.03, 0], [-0.03, 3.38, 0], [0, 0, 3.53]]}, {"site": "Al", "mean": 3.35, "tensor": [[3.32, 0.07, 0], [-0.07, 3.32, 0], [0, 0, 3.4]]}, {"site": "Cr", "mean": 3.13, "tensor": [[3.17, 0.28, 0], [-0.28, 3.17, 0], [0, 0, 3.05]]}, {"site": "O1", "mean": -2.2, "tensor": [[-2.02, -0.22, 0.15], [-0.14, -2.39, -0.42], [0.28, -0.43, -2.2]]}, {"site": "O2", "mean": -2.23, "tensor": [[-2.3, 0.22, -0.2], [0.25, -2.23, 0.5], [-0.17, 0.6, -2.16]]}]}, "ground_state": {"method": "r²SCAN+U", "program": "dft", "energy_above_hull_meV_per_atom": 53, "magnetic_order": "ferromagnetic", "kind_of_order_is_decided_in_this_method": false}, "notes_on_the_results": {"notes": ["The remaining notes are on the crystal's structure and ground state.", "The magnetic order is undecided, since the lowest states are too close to rank with confidence.", "The gap depends on the order: in r²SCAN+U and on the same k-points, another state, with opposed spins and no net moment, has a gap that is 0.16 eV wider."]}, "run_times": {"this_property": ["HSE06 single point (10 atoms, 50 k-points, spin-polarised): 23 s on 16 vCPUs (Intel Xeon).", "HSE06 DFPT permittivity and Born charges with their ground state (10 atoms, 50 k-points, further k-points of its own for the field's response, spin-polarised): 3.1 min on 16 vCPUs (Intel Xeon).", "Together these used 56 vCPU-minutes."]}}